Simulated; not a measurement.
{"formula": "La2Mn2Ge2N", "space_group": "C2/m", "property": "magnetic moments under pressure", "method": {"name": "r²SCAN, from cells of slightly less and more volume with the shape and atoms relaxed, at 0 K", "program": "dft", "known_error": "In our tests of r²SCAN on three strongly magnetic metals, the net moment's fall with pressure was within 12% of the measured one in two of them, but three times too small in YFe₂, and in 29 crystals whose d ln m/d ln V was 1 or more, another meta-GGA found no magnetic order in half, and typically differed by a factor of two in the rest."}, "notes": ["The remaining notes are on the crystal's structure and ground state.", "r²SCAN can give a metal moments that are too large, or that the real one lacks, and can choose the wrong order."], "structure": {"cell": {"a": 11.377, "b": 4.113, "c": 7.316, "beta": 126.77}, "sites": [["La", "4i", 0.4433, 0, 0.7169], ["Mn", "4i", 0.1946, 0, 0.0777], ["Ge", "4i", 0.1563, 0, 0.693], ["N", "2a", 0, 0, 0]], "relaxed_in": "r²SCAN", "starting_structure": "a calculated one from the Alexandria database"}, "values": {"log_moment_slope_with_log_volume": 0.5, "hydrostatic_bulk_modulus_GPa": 79.7}, "ground_state": {"method": "r²SCAN", "program": "dft", "energy_above_hull_meV_per_atom": 0, "magnetic_order": "antiferromagnetic"}, "notes_on_the_results": {"notes": ["With 2% less and more volume (steps of 0.02 in ln V), and the shape and atoms relaxed, in the same magnetic order, the pressure changes by +1.66 and −1.52 GPa, which is a bulk modulus of 79.7 GPa. Each 1% of volume changes a by 0.33%, b by 0.24% and c by 0.28%, and the angles too.", "The integral of the spin density's size, which is 1.19 μB per atom, changes by −1.05% when squeezed and by +0.96% when stretched, so d ln m/d ln V is 0.50."]}, "run_times": {"this_property": ["r²SCAN relaxation in a fixed cell, 7 runs (14 atoms, 384 k-points, spin-polarised): from 45 s (2 steps) to 80 s (4 steps) on 16 vCPUs (AMD EPYC), summing to 7.8 min."]}}